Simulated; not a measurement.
{"film": "amorphous In–Ga–Zn oxide (In:Ga:Zn = 1:3:6)", "defect": "one H in an oxygen vacancy", "method": "Plane-wave PAW DFT in VASP 6.6.1, with the potentials In_d, Ga_d_GW, Zn, O and H, at 450 eV, in a periodic amorphous cell of about 72 metal atoms, made self-consistent at the one k-point (¼, ¼, ¼). Each run begins with a rough one in PBEsol, which in a charged cell gives a BRMIX warning, as it starts from neutral atoms. Every run is a single point at a structure that r²SCAN relaxed in our DFT code, in a cell that a learned potential had quenched. A defect's structure is a minimum from a search about one site. It needn't be the lowest there, nor its charge the stable one. The cell has one defect for about 100 O, and a uniform background cancels any charge. Its O are matched to the perfect film's by the least movement, which also names any vacant site, and a distance from the defect is from the nearest of that site and its H. r²SCAN and LAK are meta-GGAs, and HSE06 is a screened hybrid. A hyperfine coupling, as ESR or ENDOR sees it, is between the cell's one unpaired electron and a nucleus, with the atoms at rest, scalar relativity and no spin–orbit coupling. It has an isotropic (Fermi contact) part and a dipolar one, and its principal values include both. The core's polarisation is included for O, and left out for the metals. The nuclear g-factors are 5.586 for ¹H, −0.758 for ¹⁷O, 1.231 for ¹¹⁵In, 1.344 for ⁶⁹Ga and 0.350 for ⁶⁷Zn, from PySCF's table. An atom's spin is that within its own sphere, so the atoms' spins add up to less than one, and H's small sphere holds only about 37% of a neutral H atom's. The spread is the share of the atoms over which the spin lies, by the participation ratio of their spins' sizes. The pattern's standard deviation is that in field of all the ESR lines together, resolved splittings included, from the couplings of all the cell's In, Ga and H, taken as those isotopes, over all directions, at a g of 2 and in a much greater field. It isn't one line's width, and where one nucleus gives most of it, ESR may see separate lines. In, Ga and Zn count as bonded to O within 2.65, 2.35 and 2.5 Å, and to H within 2.45, 2.2 and 2.25, and H to O within 1.3.", "film's_making": "The film is modelled by 8 cubic, periodic and stoichiometric cells of 154 atoms, with no surface and no hydrogen of their own. A learned potential cooled each from a melt, at 10 K/ps from 1,900 to 700 K, at no pressure. r²SCAN relaxed the cells to zero pressure, though a cube keeps a shear stress of about 1 GPa, and aged them: it put a vacancy (neutral, and +2) or a proton at each O, or a hydride beside each metal atom, relaxed, undid that and relaxed again, and kept any form that was over 0.04 eV lower with no O–O or metal–metal bond. A wider search can still find lower ones. A sputtered or ALD film isn't made so, and its structure may differ.", "known_errors": "Such a form is almost never the stable one, and many sites have none. Of about 2,100, 99% lay over the mean of the two neighbouring charges in HSE06, and a neutral H atom by 1.7 to 3.2 eV. In eight small radicals in r²SCAN, each element's largest principal values were on average within 3% of those of PySCF with all electrons. In another, whose spin lies in a p orbital of O, r²SCAN's isotropic part there was 50% too large, and HSE06's 4%. At a Zn with spin in its d shell, the core's term that is left out can exceed the isotropic coupling. In six defects' cells in r²SCAN, four k-points moved the largest isotropic coupling by at most 3%, though in three the gap closed, so a larger cell, which wasn't tried, might not hold the electron so. LAK's and HSE06's values are at r²SCAN's structure, and would differ at their own. No second code has repeated a film.", "lab_check": "Against the largest principal values at ten nuclei, of interstitial Zn in ZnSe, H in CaF₂, muonium in MgO and the radicals ZnH, GaO and InO, HSE06's median miss was 5%, with eight within 30%, which passes our bars of 15% and three quarters. r²SCAN's was 5%, and LAK's 6%. But the only Ga and In among them, in GaO and InO, were 46 and 68% too small in HSE06, 30 and 44% in r²SCAN, and 10 and 12% in LAK. We found no measured coupling of a vacancy, or in a film.", "series": "Hyperfine couplings: single H atoms in oxygen vacancies in amorphous In–Ga–Zn oxide (In:Ga:Zn = 1:3:6)", "cell": {"name": "cell 1, site 138", "atoms_with_no_defect": "In7 Ga21 Zn42 O84", "side_Å": 12.53, "film's_density_g/cm³": 5.44}, "charge": "0", "hydrogen_is": "H on metal", "metals_about_the_vacant_site_in_the_perfect_film": "Ga2Zn2", "atoms_within_4_Å_of_the_defect_or_described_below,_by_their_numbers_in_this_cell,_xyz_in_Å": "the vacant site: 0.16 0.13 -0.50; H 153: 0.00 0.00 0.00; Ga 25: -0.20 1.04 1.38; Zn 50: -0.45 -1.75 0.12; Zn 69: -0.88 1.00 -2.02; Ga 15: 1.64 0.33 -2.23; O 134: -0.27 -0.25 2.70; O 84: -1.84 1.81 1.14; O 108: 2.79 1.07 -1.05; O 130: -2.25 -1.61 0.91; O 74: 1.11 2.27 1.54; O 86: 1.88 -1.52 -2.32; O 79: 0.97 -2.66 1.19; O 147: -1.97 -0.32 -2.75; Zn 42: 2.66 1.43 0.85; Zn 34: 1.41 -1.27 2.50; Zn 63: -3.11 0.19 0.78; O 145: -1.50 2.71 -1.71; O 123: -0.78 -2.94 -1.28; O 133: 2.89 -0.03 2.14; Zn 39: -1.31 -2.15 -2.95; Zn 66: -1.73 3.47 0.03; Zn 58: -2.12 -1.44 2.95; In 1: 3.65 -2.55 -2.12; O 126: 2.06 0.58 -4.03", "electrons": "one more than O²⁻, OH⁻, H⁻ and H₂ need", "spin's_spread": {"r²SCAN": 0.051, "LAK": 0.05, "HSE06": 0.044}, "atom_with_the_most_spin_in_its_sphere": {"r²SCAN": "Ga 15", "LAK": "Ga 15", "HSE06": "Ga 15"}, "nuclei,_which_are_any_H_and_the_atoms_with_the_most_spin_or_contact_density": [{"nucleus": "¹H of atom 153", "neighbours_(and_how_many_O_each_metal_has)": "Ga at 1.74 Å (3 O), Zn at 1.81 Å (3 O); nearest O at 2.72 and 2.82 Å", "spin_in_s,_p_and_d": {"r²SCAN": "0.013 0.001 0.000", "LAK": "0.012 0.001 0.000", "HSE06": "0.012 0.001 0.000"}, "isotropic_coupling_MHz": {"r²SCAN": 53.0, "LAK": 49.6, "HSE06": 47.2}, "principal_values_MHz": {"r²SCAN": [48.6, 49.5, 60.8], "LAK": [45.1, 46.0, 57.7], "HSE06": [42.3, 43.2, 56.1]}}, {"nucleus": "⁶⁹Ga of atom 15", "neighbours": "O at 1.80, 1.86 and 1.87 Å; nearest metal Zn at 2.62 Å", "from_the_defect_Å": 2.28, "in_the_perfect_film": "O at 1.79, 1.82, 1.86 and 1.89 Å; nearest metal Zn at 2.77 Å", "moved_from_there_Å": 0.67, "spin_in_s,_p_and_d": {"r²SCAN": "0.070 0.101 0.012", "LAK": "0.073 0.102 0.011", "HSE06": "0.078 0.110 0.014"}, "isotropic_coupling_MHz": {"r²SCAN": 1317, "LAK": 1373, "HSE06": 1436}, "principal_values_MHz": {"r²SCAN": [1247, 1251, 1452], "LAK": [1298, 1303, 1519], "HSE06": [1360, 1365, 1583]}}, {"nucleus": "⁶⁷Zn of atom 69", "neighbours": "O at 1.83 and 1.87 Å; nearest metal Ga at 2.62 Å", "from_the_defect_Å": 2.04, "in_the_perfect_film": "O at 1.86, 1.90, 2.06 and 2.11 Å; nearest metal Ga at 2.77 Å", "moved_from_there_Å": 0.08, "spin_in_s,_p_and_d": {"r²SCAN": "0.037 0.060 0.028", "LAK": "0.039 0.063 0.024", "HSE06": "0.042 0.064 0.023"}, "isotropic_coupling_MHz": {"r²SCAN": 165, "LAK": 165, "HSE06": 176}, "principal_values_MHz": {"r²SCAN": [148, 159, 187], "LAK": [148, 158, 188], "HSE06": [160, 168, 200]}}, {"nucleus": "¹⁷O of atom 126", "neighbours_(and_how_many_O_each_metal_has)": "Ga at 1.87 Å (3 O), Zn at 1.88 Å (3 O), Zn at 2.10 Å (4 O), Zn at 2.23 Å (4 O)", "from_the_defect_Å": 4.03, "in_the_perfect_film": "Ga at 1.86 Å (4 O), Zn at 1.93 Å (4 O), Zn at 2.06 Å (4 O), Zn at 2.23 Å (5 O)", "moved_from_there_Å": 1.5, "spin_in_s,_p_and_d": {"r²SCAN": "0.004 0.065 0.000", "LAK": "0.005 0.068 0.000", "HSE06": "0.005 0.061 0.000"}, "isotropic_coupling_MHz": {"r²SCAN": -36.7, "LAK": -40.2, "HSE06": -36.6}, "principal_values_MHz": {"r²SCAN": [-23.8, -24.0, -62.3], "LAK": [-27.6, -27.9, -65.2], "HSE06": [-24.1, -24.5, -61.4]}}, {"nucleus": "¹⁷O of atom 145", "neighbours_(and_how_many_O_each_metal_has)": "Zn at 1.83 Å (2 O), Zn at 1.91 Å (4 O), Zn at 1.96 Å (4 O)", "from_the_defect_Å": 3.29, "in_the_perfect_film": "Zn at 1.86 Å (4 O), Zn at 1.90 Å (4 O), Zn at 1.92 Å (4 O)", "moved_from_there_Å": 0.07, "spin_in_s,_p_and_d": {"r²SCAN": "0.003 0.059 0.000", "LAK": "0.003 0.061 0.000", "HSE06": "0.003 0.052 0.000"}, "isotropic_coupling_MHz": {"r²SCAN": -26.3, "LAK": -29.5, "HSE06": -23.2}, "principal_values_MHz": {"r²SCAN": [-14.1, -14.7, -50.1], "LAK": [-17.7, -18.5, -52.4], "HSE06": [-12.5, -12.9, -44.3]}}, {"nucleus": "⁶⁹Ga of atom 25", "neighbours": "O at 1.80, 1.83 and 1.84 Å; H at 1.74 Å; nearest metal Zn at 2.93 Å", "from_the_defect_Å": 1.74, "in_the_perfect_film": "O at 1.80, 1.83, 1.84 and 1.91 Å; nearest metal Zn at 2.95 Å", "moved_from_there_Å": 0.24, "spin_in_s,_p_and_d": {"r²SCAN": "0.003 0.008 0.003", "LAK": "0.003 0.009 0.002", "HSE06": "0.003 0.008 0.002"}, "isotropic_coupling_MHz": {"r²SCAN": 57.8, "LAK": 55.6, "HSE06": 55.6}, "principal_values_MHz": {"r²SCAN": [51.3, 51.6, 70.6], "LAK": [48.9, 49.2, 68.7], "HSE06": [49.2, 49.5, 68.2]}}, {"nucleus": "¹¹⁵In of atom 1", "neighbours": "O at 2.06, 2.11, 2.16, 2.17 and 2.33 Å; nearest metal Ga at 3.11 Å", "from_the_defect_Å": 4.69, "in_the_perfect_film": "O at 2.03, 2.09, 2.13, 2.19 and 2.47 Å; nearest metal Ga at 3.20 Å", "moved_from_there_Å": 0.2, "spin_in_s,_p_and_d": {"r²SCAN": "0.004 0.003 0.001", "LAK": "0.004 0.003 0.001", "HSE06": "0.004 0.003 0.001"}, "isotropic_coupling_MHz": {"r²SCAN": 108, "LAK": 97, "HSE06": 101}, "principal_values_MHz": {"r²SCAN": [104, 104, 115], "LAK": [93, 93, 104], "HSE06": [97, 97, 109]}}], "ESR_pattern's_standard_deviation_mT": {"whole": {"r²SCAN": 54.0, "LAK": 56.0, "HSE06": 58.5}, "without_the_nucleus_that_adds_most": {"r²SCAN": 11.4, "LAK": 10.3, "HSE06": 10.7}}, "run_times": ["r²SCAN single point with spin, and hyperfine couplings, in VASP (154 atoms): 1,364 s on 16 vCPUs (Intel Xeon).", "LAK single point with spin, and hyperfine couplings, in VASP (154 atoms): 1,545 s on 16 vCPUs (AMD EPYC).", "HSE06 single point with spin, and hyperfine couplings, in VASP (154 atoms): 2,790 s on 32 vCPUs (AMD EPYC)."]}